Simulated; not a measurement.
{"formula": "YTaO4", "space_group": "C2/c", "property": "lattice thermal conductivity", "of": {"temperature_K": 300}, "method": {"name": "the phonons' Boltzmann equation with three-phonon, four-phonon and isotope scattering, and wave-like tunnelling between branches, on forces from r²SCAN", "program": "The DFT code, phono3py 4.13 and FourPhonon 1.3, with our own scripts for the force constants", "known_error": "In our test of r²SCAN near 300 K on 44 crystals that are bonded in three dimensions, it lay typically 13% above single crystals' measured values and 50% above polycrystals', and one in ten was off by a factor of 2."}, "notes": ["The crystal is taken as perfectly ordered, and any mixing of its elements on one kind of site, as in a solid solution, would usually lower the conductivity, and greatly if their masses differ widely.", "The conductivity is a mean over directions, for the perfect lattice as it is at 0 K, whether or not that survives to this temperature.", "The force constants were fitted to the forces in 118 randomly displaced supercells, with Born charges found by perturbation theory with r²SCAN.", "The strongest bonds set the cubic forces' share, which says little of a loosely held atom.", "The carriers' medians are weighted by the heat that each mode carries, and that of the free path needn't be the product of the other two. These medians follow whichever modes still carry the heat, so more scattering can raise them.", "Branches are counted from the lowest at each wavevector.", "The phonons' mesh has 770 wavevectors, and a listed mode's share of the heat is that of all its equivalent wavevectors together. The modes nearest Γ also stand for the longer waves that the mesh misses, so their shares, and those of the lowest frequencies, depend on the mesh.", "Tunnelling between branches is in the conductivity, and is left out of the shares of the heat and of the medians.", "The grains' walls are taken to scatter every phonon. The values by axis within one grain have the bulk crystal's tunnelling.", "An element's sites are numbered in the order in which the structure lists them.", "Wavevectors q are in the reciprocal axes of the conventional cell. After ≡ comes the shortest equivalent one.", "The values leave out spin–orbit coupling.", "The remaining notes are on the crystal's structure and ground state.", "In a wide-gap oxide of Ti, V, Nb, Ta, Mo or W, the gap in r²SCAN is typically 0 to 15% below the measured edge of absorption, by our tests."], "structure": {"cell": {"a": 6.99, "b": 10.966, "c": 5.06, "beta": 130.65}, "sites": [["Y", "4e", 0, 0.1314, 0.25], ["Ta", "4e", 0, 0.6018, 0.25], ["O", "8f", 0.1575, 0.2903, 0.6607], ["O", "8f", 0.2426, 0.4686, 0.2118]], "relaxed_in": "r²SCAN", "starting_structure": "a calculated one from the Materials Project"}, "values": {"conductivity_W_per_m_K": 5.6, "conductivity_by_axis_W_per_m_K": {"a": 6.4, "b": 4.4, "c": 6.3}, "principal_conductivities_W_per_m_K": [4.4, 6.1, 6.5], "isotopically_pure_conductivity_W_per_m_K": 5.6, "conductivity_in_100_nm_grains_W_per_m_K": 4.1, "conductivity_by_axis_within_one_100_nm_grain_W_per_m_K": {"a": 4.7, "b": 3.1, "c": 4.7}, "frequency_below_which_heat_is_carried_in_100_nm_grains_cm-1": {"50%": 91, "90%": 371}, "percent_of_heat_by_the_lowest_three_branches_in_100_nm_grains": 59, "lattice_thermal_diffusivity_mm2_per_s": 2.2, "isochoric_heat_capacity_MJ_per_m3_K": 2.56, "heat_carriers": {"median_free_path_nm": 22, "median_speed_km_per_s": 2.9, "median_lifetime_ps": 6.8, "percent_of_heat_capacity_that_carries_half_the_heat": 1.1}, "frequency_below_which_heat_is_carried_cm-1": {"50%": 70, "90%": 301}, "percent_of_heat_by_frequency_cm-1": {"0 to 50": 32, "50 to 100": 35, "100 to 150": 11, "150 to 200": 7, "200 to 250": 4, "250 to 300": 2, "300 to 350": 2, "350 to 400": 2, "400 to 450": 1, "over 450": 4}, "percent_of_heat_by_branch": {"1": 18, "2": 28, "3": 24, "4": 2, "5": 3, "6": 3, "7 to 36": 23}, "modes_that_carry_the_most_heat": [{"branch": 3, "at": "q = (0, 0, 1/11)", "equivalent_wavevectors": 2, "frequency_cm-1": 48, "speed_km_per_s": 5.9, "lifetime_ps": 29, "percent_of_heat": 2.9}, {"branch": 3, "at": "q = (0, 1/5, 0)", "equivalent_wavevectors": 2, "frequency_cm-1": 34, "speed_km_per_s": 5.4, "lifetime_ps": 45, "percent_of_heat": 2.8}, {"branch": 2, "at": "q = (1/7, 0, −1/11)", "equivalent_wavevectors": 2, "frequency_cm-1": 27, "speed_km_per_s": 3.7, "lifetime_ps": 78, "percent_of_heat": 2.8}, {"branch": 3, "at": "q = (1/7, 0, 0)", "equivalent_wavevectors": 2, "frequency_cm-1": 56, "speed_km_per_s": 6.0, "lifetime_ps": 26, "percent_of_heat": 2.6}, {"branch": 2, "at": "q = (1/7, 1/5, −1/11)", "equivalent_wavevectors": 4, "frequency_cm-1": 32, "speed_km_per_s": 3.3, "lifetime_ps": 44, "percent_of_heat": 2.0}, {"branch": 2, "at": "q = (0, 1/5, 1/11)", "equivalent_wavevectors": 4, "frequency_cm-1": 32, "speed_km_per_s": 3.1, "lifetime_ps": 44, "percent_of_heat": 1.9}, {"branch": 3, "at": "q = (1/7, 1/5, 0)", "equivalent_wavevectors": 4, "frequency_cm-1": 62, "speed_km_per_s": 5.5, "lifetime_ps": 14, "percent_of_heat": 1.9}, {"branch": 2, "at": "q = (0, 0, 1/11)", "equivalent_wavevectors": 2, "frequency_cm-1": 27, "speed_km_per_s": 3.4, "lifetime_ps": 55, "percent_of_heat": 1.8}], "heat_capacity_weighted_anharmonic_linewidth_percent_of_frequency": 2.2, "cubic_forces_at_classical_thermal_displacements_percent_of_harmonic": 14, "four_phonon_percent_of_heat_carrying_phonons_scattering": 5, "tunnelling_percent_of_conductivity": 7}, "ground_state": {"method": "r²SCAN", "program": "dft", "energy_above_hull_meV_per_atom": 0, "magnetic_order": "none"}, "notes_on_the_results": {"notes": ["The direction of the lowest principal value lies along b.", "The conductivity would be 5% higher without four-phonon scattering, and 1% lower in the relaxation-time approximation.", "Our own correction for the longest sound waves, which phono3py's mesh samples poorly, gives 13% of the conductivity.", "Tunnelling isn't calculated again for the mean values without four-phonon scattering, with one isotope of each element and in grains, but is held at 0.40 W/(m K).", "By the fitted force constants, the lowest optical mode at Γ is 115 cm⁻¹, moving the atoms mostly along b, with 71% of its kinetic energy on Ta, 16% on Y and 13% on O; and the lowest mode of the waves that double the cell, at the zone-boundary point q = (1, 0, 0) ≡ (0, 1, 0), is 68 cm⁻¹, with 70% of its kinetic energy on Ta, 16% on Y and 14% on O (12% on O2).", "A separate calculation of its harmonic spectrum, by frozen waves, found no imaginary mode at its own wavevectors."]}, "run_times": {"this_property": ["Drawing of randomly displaced supercells: 2 s on 4 vCPUs (AMD EPYC).", "r²SCAN single point, 108 runs: from 8 s (36 atoms, 4 k-points) to 32 s (60 atoms, 6 k-points) on 4 vCPUs (AMD EPYC), summing to 32 min.", "r²SCAN single point, 14 runs (60 atoms): from 9 s to 13 s (both of those: 2×2×2 k-mesh) on 16 vCPUs (AMD EPYC), summing to 2.5 min.", "r²SCAN DFPT permittivity and Born charges with their ground state (12 atoms, 75 k-points, further k-points of its own for the field's response): 6 s on 16 vCPUs (AMD EPYC).", "phono3py and FourPhonon, phonon Boltzmann transport with three-phonon scattering and randomly sampled four-phonon processes, after a fit of force constants to given forces (12 atoms, 770 three-phonon q-points): 6.9 min on 16 vCPUs (AMD EPYC).", "Together these used 4.7 vCPU-hours."]}}